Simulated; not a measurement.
{"formula": "Mg2GeO4", "space_group": "Fd-3m", "property": "point defect", "of": {"defect": "interstitial Ge"}, "method": {"name": "HSE06 supercell at one k-point, with the atoms held where r²SCAN left them after a search in PBEsol, and corrected for its size", "program": "VASP 6.6.1, with our DFT code for the band gap and the permittivities, and pydefect 0.10.1 for the correction", "known_error": "This sort of defect wasn't checked systematically, but donors' levels deeper than 0.1 eV were 0.3 eV from measured ones on average, and anion vacancies' 0.5 eV."}, "notes": ["Only its likeliest places were calculated, so a lower one may have been missed. Only the nearest neighbours are listed, so longer bonds may be left out.", "The remaining notes are on the crystal's structure and ground state.", "The measured crystal that matches it was made under high pressure, and may be only metastable at normal pressure.", "The gap in r²SCAN is typically 20 to 30% too narrow, by our tests."], "caution": "Some of these results are doubtful; see the notes after them.", "values": {"host_band_gap_eV": 5.22, "stable_charges": [4, 2, 0], "further_charges_may_be_stable": true, "transition_levels": [{"charges": "+4/+2", "above_valence_band_eV": 2.01, "below_conduction_band_eV": 3.21}, {"charges": "+2/0", "above_valence_band_eV": 3.69, "below_conduction_band_eV": 1.53}]}, "structure": {"origin_choice": 2, "cell": {"a": 8.248}, "sites": [["Mg", "16c", 0, 0, 0], ["Ge", "8b", 0.375, 0.375, 0.375], ["O", "32e", 0.2502, 0.2502, 0.2502]], "relaxed_in": "r²SCAN", "starting_structure": "a measured one from the Crystallography Open Database"}, "ground_state": {"method": "r²SCAN", "program": "our DFT code", "energy_above_hull_meV_per_atom": 0, "magnetic_order": "none"}, "notes_on_the_results": {"notes": ["Charges from +4 to 0 were calculated, in a supercell of 84 atoms whose images lie 10.1 Å apart. There, at one mean-value k-point, away from Γ, VASP relaxed 19 defect structures with PBEsol, and then, with r²SCAN, the best at each charge that the defect held. A relaxation stops, often at its first step in the second functional, once it is predicted to gain under 4 meV more in the first or 8 meV in the second, and that gain is counted. One that runs out of steps may have up to 50 meV left. The size correction (after Kumagai and Oba) uses a static permittivity of 8.0.", "VASP then ran HSE06 on five of the defect's structures and on the perfect cell, with the atoms held. Those are the states that were stable in r²SCAN or might become so, and the hybrid hasn't tested any other charge. The valence-band top is the perfect cell's highest level, moved by r²SCAN's step from its k-point to the true top, and the gap of 5.2 eV is HSE06's by our DFT code.", "As the Fermi level rises through the gap, the defect's charge goes from +4 to +2, then 0. (+4/+2) lies 2.01 eV above the valence-band top and 3.21 eV below the conduction-band bottom. It takes more than one electron at once (negative U), and there the charge +3 lies 0.52 eV higher. (+2/0) lies 3.69 eV above the valence-band top and 1.53 eV below the conduction-band bottom. It takes more than one electron at once, but there the charge +1 lies 0.04 eV higher, so near that a negative U isn't shown. No negative state was found to be stable in the gap.", "Counting from the valence-band top, the study from r²SCAN's energies, in the same gap, has (+4/+2) at 1.94 eV; (+2/+1) at 3.66 eV; (+1/0) at 3.71 eV.", "At a charge of +2, it has 4 O at 1.77 to 2.08 Å, and one Ge atom has moved 1.1 Å away from it. At a charge of 0, it has 4 O at 1.79 to 2.03 Å, and one Ge atom has moved 1.0 Å away from it. At a charge of +4, it has 5 O at 1.72 to 1.95 Å, and one Ge atom has moved 1.4 Å away from it.", "No run was made at a negative charge, since the search stops where PBEsol shows no level of the defect's own for more electrons, so such a state isn't ruled out.", "HSE06 often makes so wide a gap too narrow, by a few tenths of an eV or, in the widest, by over 2 eV, so levels may lie further from one edge or both than is given, and one just inside the true gap may be missed.", "The remaining notes are on the crystal's structure and ground state.", "Learned potentials relaxed some other structures of this formula and put them higher, and DFT didn't calculate them, so one may still be lower."]}, "run_times": {"this_property": ["Our DFT code, r²SCAN single point (14 atoms, 4×4×4 k-mesh): 2 s on 4 vCPUs (AMD EPYC).", "Our DFT code, HSE06 single point (14 atoms, 4×4×4 k-mesh): 8 s on 16 vCPUs (AMD EPYC).", "Our DFT code, r²SCAN single point with band energies (14 atoms, 5×5×5 k-mesh, bands at 4 k-points): 2 s on 4 vCPUs (AMD EPYC).", "Our DFT code, r²SCAN DFPT Γ-point phonons, permittivity and Born charges with their ground state (14 atoms, 4×4×4 k-mesh, 4×4×4 k-mesh for the field's response in a reduced basis): 1.7 min on 16 vCPUs (Intel Xeon).", "pydefect, finite-size charge corrections, 22 runs: 2 to 3 s each on 4 vCPUs, summing to 45 s.", "Its runs, timed or not, include those on the perfect crystal, and the semilocal search for the defect's structures."]}}